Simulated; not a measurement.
{"formula": "Tl2HfI2Br4", "space_group": "C2/m", "property": "orbital make-up of the electronic states", "method": {"name": "r²SCAN+rVV10, with Löwdin's projections of the states", "program": "our DFT code", "known_error": "In our tests on 61 crystals, our DFT code and VASP agreed within 0.05 eV on a centre and 1 point on a share nine times in ten, but another choice of orbitals often changes a share by 10 to 60% of itself, and typically moves a centre by 0.1 eV, or by 0.3 for an early metal's d and 0.7 for a metal's p."}, "notes": ["Our DFT code projects the states on free atoms' orbitals, made orthogonal by Löwdin's method, and our own script averages over energy, so counts and shares are approximate.", "A shell's centre is the mean energy of the middle 80% of its filled states, over all its element's atoms, and its marks are the means around their 10% and 90% points. Its count includes its share of the bonds, so a formally empty shell has one too.", "Energies are from the valence-band top, and states are counted down to −17 eV. A shell may have gaps between its marks, so its centre is a mean and needn't be a level. Weight in a distant band can pull a mark far out, and the centre too.", "The shares of the highest filled and the lowest empty state are means over any states that are degenerate with them. Those within 0.3 eV can differ, since a flatter band nearby can outweigh that state.", "The rest of the states lies in shells that aren't named, such as most elements' outer s, or in no orbital, as between the atoms. Most metals' empty p shells aren't projected on, so their neighbours' counts and shares take in part of that weight.", "These states are calculated without spin–orbit coupling, which would split Br 4p, Hf 5d, I 5p and Tl 6p.", "The remaining notes are on the crystal's structure and ground state.", "The gap of a halide in r²SCAN+rVV10 is typically 25 to 35% too narrow, by our tests.", "With spin–orbit coupling a gap in r²SCAN+rVV10 is usually too narrow, so it needn't be nearer the real one than the gap without."], "values": {"filled_shells": {"Tl 6s": {"electrons_per_atom": 2.0, "centre_eV": -3.68, "lower_mark_eV": -4.6, "upper_mark_eV": -0.8}, "Tl 6p": {"electrons_per_atom": 0.8, "centre_eV": null, "lower_mark_eV": null, "upper_mark_eV": -0.7}, "Hf 5d": {"electrons_per_atom": 2.5, "centre_eV": null, "lower_mark_eV": null, "upper_mark_eV": -1.4}, "I 5p": {"electrons_per_atom": 5.2, "centre_eV": -1.16, "lower_mark_eV": -3.0, "upper_mark_eV": -0.3}, "Br 4p": {"electrons_per_atom": 5.3, "centre_eV": -1.89, "lower_mark_eV": -3.5, "upper_mark_eV": -0.5}}, "shares_within_0.3_eV_of_the_valence_band_top_percent": {"I 5p": 57, "Br 4p": 33, "Tl 6s": 7, "Tl 6p": 1, "Hf 5d": 1, "the rest": 1}, "shares_within_0.3_eV_of_the_conduction_band_bottom_percent": {"Hf 5d": 73, "Tl 6p": 12, "Br 4p": 7, "I 5p": 4, "the rest": 4}, "shares_of_the_highest_filled_state_percent": {"I 5p": 48, "Br 4p": 42, "Tl 6s": 8, "Tl 6p": 1, "the rest": 1}, "shares_of_the_lowest_empty_state_percent": {"Hf 5d": 78, "Tl 6p": 12, "Br 4p": 5, "I 5p": 1, "the rest": 4}}, "structure": {"cell": {"a": 13.527, "b": 7.357, "c": 7.436, "beta": 123.75}, "sites": [["Tl", "4i", 0.2469, 0, 0.7918], ["Hf", "2a", 0, 0, 0], ["I", "4i", 0.25, 0, 0.3213], ["Br", "8j", 0.0311, 0.2478, 0.7875]], "relaxed_in": "r²SCAN+rVV10", "starting_structure": "a calculated one from the Alexandria database"}, "ground_state": {"method": "r²SCAN+rVV10", "program": "our DFT code", "energy_above_hull_meV_per_atom": 9, "magnetic_order": "none"}, "notes_on_the_results": {"notes": ["Part of Tl 6p lies far down, among the s bands, which pull its lower mark down to −13.5 eV, and can pull its centre too, which comes out at −3.89 eV, so neither is given as a value.", "Part of Hf 5d lies far down, among the s bands, which pull its lower mark down to −11.0 eV, and can pull its centre too, which comes out at −3.06 eV, so neither is given as a value."]}, "run_times": {"this_property": ["Our DFT code, r²SCAN+rVV10 single point with density of states (9 atoms, 100 k-points, 900-point k-mesh for the density of states): 44 s on 16 vCPUs (Intel Xeon)."]}}